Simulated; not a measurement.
{"property": "cleavage", "host": "TaC", "host_structure": "rock-salt", "plane": "(1 1 0)", "series": ["The cleavage of rock-salt TaC", "The cleavage of rock-salt crystals on (1 1 0)"], "definition": "The work of separation is the energy to part the crystal at a cut, per unit area, and so is the sum of the two new faces' energies. The rigid one moves the two sides apart with no atom relaxed, and the traction is its slope with the opening. The cut is the one with the lowest relaxed work that was found in the plane's own cell, and the lowest work also counts any wider cell that was searched. Griffith's toughness is the stress intensity at which a sharp mode-I crack on this plane releases the lowest work, by anisotropic elasticity in plane strain. It is given as a range over the directions of the crack's front. It leaves out lattice trapping and plastic flow, so a ductile metal's real toughness is far higher. The z axis is the plane's normal, so a slab's upper face is (1 1 0).", "method": "r²SCAN in VASP 6.6.1 (a patched build), on 20 atoms that are 15.8 Å thick, in a cell of 3.15 × 4.46 Å, with about 12.5 Å of vacuum once they're apart. The learned potential PET-MAD ranked 2 cuts of the plane's own cell, and searched the lowest for other forms, in 34 relaxations from shakes and bursts of heat. It searched 3 doubled cells likewise, for reconstructions and stepped cuts, in 898 more. r²SCAN then relaxed the starts that are listed, and every value and structure here is DFT's. No atom was added or removed, and a reconstruction of a longer period would be missed. Proposed forms in which a layer peels off were left out, since in a metastable crystal they begin another phase. So were clean faces on which the search's heat or hard shakes had put an atom on another element's site, or sunk one metal below another, which takes diffusion. The slab's middle, with 4 of its atoms, was held as in the crystal. The rest was relaxed on 64 k-points, and the energy is on 144 k-points, with Methfessel–Paxton smearing of 0.2 eV and, where its faces differ, a dipole correction. A relaxation had that only if the slab has a gap and its two vacuum levels differ by over 1 eV. The closed cell has the same points in the plane, and its cut was opened by lengthening its third vector, with fewer points along that as it opens, which can move the curve's tail by up to 3% of the work. All values are from plane waves to 600 eV and the PAW datasets Ta_sv_GW and C_GW_new. Stresses were corrected for the basis's Pulay stress. Moments, parallel on each face, were tried on any d elements among the atoms that lose bonds, and then also on any C or N that loses about three or more. A magnetic state is given if it's over 4 meV lower, so where moments are just setting in, a traction can be too high by a few per cent of the peak. PBEsol, RPBE and r²SCAN+rVV10 repeated the key energies, and the traction at r²SCAN's peak, as single points on its structures, strained to their own lattices, but for r²SCAN+rVV10, which is on r²SCAN's. The other functionals had the starting moments of r²SCAN's magnetic states, and tried no others. Bader's charges are from critic2. Neighbours are listed out to 2.72 Å, or to 1.22 times the nearest one's distance if that is more, and gaps are those on the k-mesh. There is no spin–orbit coupling, zero-point motion or temperature.", "known_errors": "The main method missed its check against published measurements, most of them taken from abstracts or at second hand: Griffith's toughness was off by 64% (1.3 MPa√m) at the median of 12 measured planes of metallic crystals, and too low in 9, as plastic flow adds to the real one, and the order was right in 60% of the pairs whose measurements differ by over 30%. The plane of lowest toughness was one that is seen to cleave most readily in 36 of 47 crystals. In a sample of planes, a finer k-mesh or a thicker slab moved the work by under 1%, but by 3% where a face reconstructs deeply. Single points in a second code, our DFT code, on the same structures gave most works within 2%, and all within about 4%. With dispersion a slab still attracts its images: twice the vacuum raised such functionals' works by up to 0.013 J/m², which is 3% of a layered crystal's. A harder search of the wider cells was then added wherever a wider form competes, except in metallic elements, but such a plane may have a still lower one. The traction is that of the cut of the lowest rigid work, and on the learned potential another cut's peak is over 10% lower in 4% of planes.", "doubts": ["Some of these results are doubtful; see the notes after them."], "rigid_work_of_separation_J_per_m2": {"r2SCAN": 7.85, "PBEsol": 8.12, "RPBE": 6.88, "r2SCAN+rVV10": 8.54}, "relaxed_work_of_separation_J_per_m2": {"r2SCAN": 6.9, "PBEsol": 7.22, "RPBE": 5.99, "r2SCAN+rVV10": 7.62}, "relaxed_work_of_separation_in_a_wider_cell_J_per_m2": {"r2SCAN": 5.08, "PBEsol": 5.51, "RPBE": 4.26, "r2SCAN+rVV10": 5.84}, "agreement_on_the_lowest_work": "The methods span 1.58 J/m², or 31% of their mean size.", "peak_traction_GPa": {"r2SCAN": 53.4, "PBEsol": 55.1, "RPBE": 48.3, "r2SCAN+rVV10": 55.2}, "agreement_on_the_traction": "The methods span 6.9 GPa, or 13% of their mean size.", "opening_at_the_peak_r2SCAN_ang": 0.56, "Griffith_toughness_r2SCAN_MPa_sqrt_m": [1.71, 1.81], "stiffness_along_the_normal_r2SCAN_GPa": 643, "cut": {"bonds_broken_in_the_cell": "4 Ta–C of 2.23 Å", "outermost_atoms": "1 Ta + 1 C on both faces", "gap_between_its_atomic_planes_ang": 1.58, "bonds_broken_per_nm2": 28.4, "rigid_work_per_broken_bond_r2SCAN_eV": 1.72}, "perfect_crystal_r2SCAN": {"space_group": "Fm-3m (225)", "conventional_cell_to_which_the_indices_refer": {"a_ang": 4.462}, "atoms": [{"element": "Ta", "neighbours_ang": "6 C at 2.231", "bader_charge_e": 1.96}, {"element": "C", "neighbours_ang": "6 Ta at 2.231", "bader_charge_e": -1.96}]}, "rigid_opening_r2SCAN": {"columns": ["opening_ang", "energy_J_per_m2", "traction_GPa", "largest_moment_muB"], "rows": ["0 | 0.0 | 0.04 | –", "0.15 | 0.232 | 28.6 | –", "0.3 | 0.793 | 44.7 | –", "0.45 | 1.528 | 52.0 | –", "0.56 | 2.11 | 53.4 | –", "0.6 | 2.324 | 53.3 | –", "0.8 | 3.355 | 49.0 | –", "1.05 | 4.468 | 39.9 | –", "1.4 | 5.636 | 27.3 | –", "1.9 | 6.654 | 14.7 | –", "2.6 | 7.346 | 6.33 | –", "3.6 | 7.711 | 1.93 | 0.14", "apart | 7.848 | – | 0.19"]}, "starts_on_the_coarser_mesh_r2SCAN": [{"start": "the rigid cut", "work_J_per_m2": 6.9, "ended": "as the one given"}, {"start": "a shake of the best", "work_J_per_m2": 6.9}, {"start": "the potential's lowest", "cells": 2, "cut": "another, which is stepped", "work_J_per_m2": 5.08, "ended": "as the one given"}, {"start": "the potential's lowest", "cells": 2, "cut": "another, which is stepped", "work_J_per_m2": 6.69}], "relaxed_slab_r2SCAN": {"work_function_eV": 3.97, "outermost_atoms_of_either_face": [{"element": "C", "depth_ang": 0.0, "moved_outwards_ang": 0.01, "moved_sideways_ang": 0.0, "neighbours_ang": "2 Ta at 2.158, 2 Ta at 2.239", "bader_charge_e": -1.66}, {"element": "Ta", "depth_ang": 0.19, "moved_outwards_ang": -0.18, "moved_sideways_ang": 0.0, "neighbours_ang": "2 C at 2.090, 2 C at 2.239", "bader_charge_e": 1.6}, {"element": "Ta", "depth_ang": 1.47, "moved_outwards_ang": 0.12, "moved_sideways_ang": 0.0, "neighbours_ang": "2 C at 2.158, 2 C at 2.232, 2 C at 2.318", "bader_charge_e": 1.95}, {"element": "C", "depth_ang": 1.56, "moved_outwards_ang": 0.03, "moved_sideways_ang": 0.0, "neighbours_ang": "2 Ta at 2.090, 4 Ta at 2.234", "bader_charge_e": -1.94}], "structure": {"cell_ang": [[3.155, 0.0, 0.0], [0.0, 4.462, 0.0], [0.0, 0.0, 26.7]], "atoms_ang": ["Ta 3.155 4.462 6.426", "C 0.000 -2.231 6.239", "Ta 4.732 6.693 7.712", "C 1.577 0.000 7.797", "Ta 6.310 8.923 9.380", "C 3.155 2.231 9.410", "Ta 7.887 11.154 10.993", "C 4.732 4.462 10.963", "Ta 9.465 13.385 12.560", "C 6.310 6.693 12.560", "Ta 11.042 15.616 14.137", "C 7.887 8.923 14.137", "Ta 12.620 17.847 15.704", "C 9.465 11.154 15.734", "Ta 14.197 20.078 17.317", "C 11.042 13.385 17.288", "Ta 15.775 22.309 18.986", "C 12.620 15.616 18.900", "Ta 17.352 24.539 20.271", "C 14.197 17.847 20.458"]}}, "slab_in_the_wider_cell_r2SCAN": {"cell": "4.46 × 6.31 Å", "sort": "a stepped cut, which shares the atoms otherwise between the sides", "work_function_eV": 3.74, "outermost_atoms_of_either_face": [{"element": "C", "depth_ang": 0.0, "neighbours_ang": "2 Ta at 2.208, 2 Ta at 2.242", "bader_charge_e": -1.75}, {"element": "Ta", "depth_ang": 0.23, "neighbours_ang": "2 C at 2.017, 2 C at 2.242", "bader_charge_e": 1.81}, {"element": "C", "depth_ang": 1.5, "neighbours_ang": "1 Ta at 2.017, 1 Ta at 2.164, 2 Ta at 2.234, 1 Ta at 2.326", "bader_charge_e": -1.79}, {"element": "Ta", "depth_ang": 1.61, "neighbours_ang": "1 C at 2.122, 1 C at 2.208, 1 C at 2.224, 2 C at 2.234", "bader_charge_e": 1.78}], "structure": {"cell_ang": [[0.0, 4.462, 0.0], [-6.31, 0.0, 0.0], [0.0, 0.0, 28.3]], "atoms_ang": ["Ta 3.155 -4.463 6.505", "C 1.589 -4.463 7.776", "Ta 7.954 -6.694 7.891", "C 3.155 -2.232 6.280", "Ta 4.665 -6.694 7.891", "C 3.155 -6.694 9.380", "Ta 9.464 -8.925 9.496", "C 4.720 -4.463 7.776", "Ta 6.309 -8.925 9.245", "C 4.759 -8.925 10.977", "Ta 11.048 -11.156 10.969", "C 6.309 -6.694 9.388", "Ta 7.881 -11.156 10.969", "C 6.309 -11.156 12.560", "Ta 12.619 -13.387 12.560", "C 7.860 -8.925 10.977", "Ta 9.464 -13.387 12.560", "C 7.887 -13.387 14.137", "Ta 14.197 -15.618 14.137", "C 9.464 -11.156 12.560", "Ta 11.042 -15.618 14.137", "C 9.464 -15.618 15.715", "Ta 15.774 -17.848 15.715", "C 11.042 -13.387 14.137", "Ta 12.619 -17.848 15.715", "C 11.068 -17.848 17.297", "Ta 17.357 -20.079 17.305", "C 12.619 -15.618 15.715", "Ta 14.191 -20.079 17.305", "C 12.619 -20.079 18.886", "Ta 18.929 -22.310 19.029", "C 14.170 -17.848 17.297", "Ta 15.774 -22.310 18.779", "C 14.208 -22.310 20.498", "Ta 20.573 -24.541 20.384", "C 15.774 -20.079 18.894", "Ta 17.285 -24.541 20.384", "C 15.774 -24.541 21.994", "Ta 22.084 -26.772 21.769", "C 17.340 -22.310 20.498"]}}, "notes_on_the_results": {"doubts": ["From either of two starts, a single point for PBEsol's value kept under half the moments of the state that it repeats, so it may be another magnetic state's.", "From either of two starts, a single point for RPBE's value kept under half the moments of the state that it repeats, so it may be another magnetic state's.", "The narrow slab's relaxation reaches its held middle, whose bonds changed by up to 0.6% and whose forces reach 0.5 eV/Å. So a thicker slab may give a lower work.", "r²SCAN gave the host's atoms at the faces moments of up to 0.19 μB, though the crystal isn't a magnet. It tends to overstate metals' magnetism.", "The wider slab's relaxation reaches its held middle, whose bonds changed by up to 1.0% and whose forces reach 0.8 eV/Å. So a thicker slab may give a lower work."]}, "run_times": ["r²SCAN relaxation of the crystal, in VASP (2 atoms): 151 s on 16 vCPUs (AMD EPYC).", "a search of cuts and their faces on the learned potential PET-MAD (20 atoms): 129 s on 16 vCPUs (AMD EPYC).", "r²SCAN relaxation of a slab, in VASP (20 atoms): 2,546 s on 16 vCPUs (AMD EPYC).", "r²SCAN trial of moments, in VASP (20 atoms): 1,237 s on 16 vCPUs (AMD EPYC).", "r²SCAN relaxation of a slab, from a shake, in VASP (20 atoms): 1,747 s on 16 vCPUs (AMD EPYC).", "r²SCAN single point of the closed cell, in VASP (20 atoms): 811 s on 16 vCPUs (AMD EPYC).", "r²SCAN single point of a slab, in VASP, 2 runs (20 atoms): 760 to 2,522 s each on 16 vCPUs (AMD EPYC).", "r²SCAN single point of a partly opened cut, in VASP, 11 runs (20 atoms): 500 to 3,952 s each on 16 vCPUs (AMD EPYC, Intel Xeon).", "PBEsol relaxation of the crystal, in VASP (2 atoms): 29 s on 16 vCPUs (AMD EPYC).", "PBEsol single point of the closed cell, in VASP (20 atoms): 459 s on 16 vCPUs (AMD EPYC).", "PBEsol single point of a slab, in VASP, 3 runs (20 atoms): 356 to 1,421 s each on 16 vCPUs (AMD EPYC, Intel Xeon).", "PBEsol single point of a partly opened cut, in VASP (20 atoms): 595 s on 16 vCPUs (AMD EPYC).", "RPBE relaxation of the crystal, in VASP (2 atoms): 34 s on 16 vCPUs (AMD EPYC).", "RPBE single point of the closed cell, in VASP (20 atoms): 375 s on 16 vCPUs (AMD EPYC).", "RPBE single point of a slab, in VASP, 3 runs (20 atoms): 520 to 1,671 s each on 16 vCPUs (AMD EPYC).", "RPBE single point of a partly opened cut, in VASP (20 atoms): 526 s on 16 vCPUs (AMD EPYC).", "r²SCAN+rVV10 single point of the closed cell, in VASP (20 atoms): 359 s on 16 vCPUs (AMD EPYC).", "r²SCAN+rVV10 single point of a slab, in VASP, 2 runs (20 atoms): 757 to 1,556 s each on 16 vCPUs (AMD EPYC).", "r²SCAN+rVV10 single point of a partly opened cut, in VASP (20 atoms): 627 s on 16 vCPUs (Intel Xeon).", "a search of faces in a wider cell on the learned potential PET-MAD, 6 runs (40 atoms): 309 to 1,017 s each on 16 vCPUs (AMD EPYC).", "r²SCAN relaxation of a slab, in VASP, 3 runs (40 atoms): 734 to 3,608 s each on 32 vCPUs (AMD EPYC).", "r²SCAN trial of moments, in VASP (40 atoms): 2,005 s on 32 vCPUs (Intel Xeon).", "r²SCAN single point of a slab, in VASP, 2 runs (40 atoms): 877 to 1,403 s each on 32 vCPUs (AMD EPYC, Intel Xeon).", "PBEsol single point of a slab, in VASP, 2 runs (40 atoms): 1,140 to 1,503 s each on 32 vCPUs (AMD EPYC).", "RPBE single point of a slab, in VASP, 2 runs (40 atoms): 1,029 to 1,047 s each on 32 vCPUs (AMD EPYC).", "r²SCAN+rVV10 single point of a slab, in VASP, 2 runs (40 atoms): 1,359 to 1,780 s each on 32 vCPUs (AMD EPYC).", "r²SCAN phonons and stiffness of the unstrained crystal, in VASP (32 atoms): 1,119 s on 32 vCPUs (AMD EPYC)."]}